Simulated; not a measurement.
{"formula": "Ba4NpS6", "space_group": "R-3c", "property": "refractive index and optical absorption", "method": {"name": "r²SCAN+rVV10 by independent particles, moved to HSE06's gap, without excitons, local fields, phonons or spin–orbit coupling", "program": "dft", "known_error": "We have no test on magnets, and in our tests on 54 other crystals with direct gaps over 1.2 eV, it missed the refractive index measured below the gap by 3% on average."}, "notes": ["In a magnet one shift for all transitions is crude, and those within an ion's own shell, which colour many such crystals, are missing. With Np, spin–orbit coupling could lower the edge by anything from almost nothing to about 1.2 eV, and no value from this spectrum is corrected for that. If p, d or f levels of Np form a band edge, spin–orbit coupling mixes them, which can brighten a weak or forbidden transition, though not one that parity forbids, and can shrink the spread between polarisations. r²SCAN+rVV10 misplaces the f levels of Np, so the transitions from or to them are unreliable.", "Spin–orbit coupling, which is left out, splits a partly filled f shell, and may change the gap and this spectrum markedly.", "The onsets share the error of HSE06's gap. We have no test on such magnets, and in our tests on four magnetic dioxides of actinides HSE06 missed the measured gap by 0.3 eV on average.", "The remaining notes are on the crystal's structure and ground state.", "A partly filled 5f shell has several states in r²SCAN, and a calculation can end in one that is up to 0.1 eV per atom above the lowest, with another gap and another ranking of the magnetic orders.", "The ground state's moments on neptunium are the spins alone, without the orbital moments that spin–orbit coupling brings. The real moments on neptunium, and their order, may be quite different, or they may vanish.", "r²SCAN puts the filled 5f levels of neptunium too high and the empty ones too low, so the real gap may be much wider than r²SCAN's.", "r²SCAN+rVV10 can choose the wrong magnetic order, or give one to a crystal that really has none."], "caution": "The crystal's structure or ground state is in some doubt; see the notes after the results.", "values": {"refractive_index_at_long_wavelengths": 2.2, "electronic_permittivity": 4.85, "refractive_index_at_589_nm": 2.3, "refractive_index_at_589_nm_by_polarisation": {"across c": 2.29, "along c": 2.32}, "birefringence_at_long_wavelengths": 0.023, "birefringence_at_589_nm": 0.022, "abbe_number": null, "onset_of_direct_absorption_at_1_per_μm_eV": 2.84, "onset_above_band_gap_eV": 0.22, "onset_of_direct_absorption_at_10_per_μm_eV": 3.69, "direct_absorption_at_589_nm_per_μm": 0, "efficiency_of_an_ideal_solar_cell_0.5_μm_thick_by_direct_absorption_percent": 5.3}, "structure": {"cell": {"a": 12.196, "c": 15.15}, "sites": [["Ba", "6a", 0, 0, 0.25], ["Ba", "18e", 0.3714, 0, 0.25], ["Np", "6b", 0, 0, 0], ["S", "36f", 0.0274, 0.1923, 0.3964]], "relaxed_in": "r²SCAN+rVV10", "starting_structure": "a guess, made by putting other elements into another crystal's structure, and relaxing or resizing it with learned potentials"}, "ground_state": {"method": "r²SCAN+rVV10", "program": "dft", "energy_above_hull_meV_per_atom": 0, "magnetic_order": "ferromagnetic", "kind_of_order_is_decided_in_this_method": false}, "notes_on_the_results": {"notes": ["Every transition is moved up by 1.31 eV, which makes the least direct gap 2.62 eV, as in HSE06. That is also its band gap.", "The transition across r²SCAN+rVV10's least direct gap, at Γ, is forbidden or nearly so: its Kane energy 2|p|²/m is under 0.01 eV. The first transition at that point whose mean Kane energy is 1 eV or more lies 1.32 eV higher.", "Some polarisation reaches 1 per μm at 2.82 eV, and at 2.91 eV all of them do, a spread of 0.09 eV. By axis, it is first reached at 2.82 eV across c and 2.91 eV along c.", "Up to 10 eV, the mean ε₂, smoothed by 0.1 eV, has peaks of 0.46 at 3.1 eV and 7.0 at 8.0 eV.", "The mean index rises by 0.0912 from 656 to 486 nm, for an Abbe number of 14.3, which doesn't count, since the crystal absorbs at or near those wavelengths.", "Sunlight (AM1.5G) offers 4.8 mA/cm² above the band gap of 2.62 eV, of which a film 500 nm thick on a mirror, with no reflection at its front, absorbs 2.5. With only the radiative loss of a perfect absorber with that gap, a film's efficiency would be 5.3%.", "The remaining notes are on the crystal's structure and ground state.", "The magnetic order is undecided, since the lowest states are too close to rank with confidence.", "The magnetic order is in doubt, since the runs that ranked the orders may have filled the orbitals differently."]}, "run_times": {"this_property": ["HSE06 single point with band energies, 2 runs (22 atoms, 3×3×3 k-mesh, bands at 3 k-points, spin-polarised): 11 to 12 min each on 32 vCPUs (Intel Xeon).", "PBEsol+U single point, 3 runs (22 atoms, 4 k-points, spin-polarised): 21 s to 3.1 min each on 4 vCPUs (Intel Xeon), summing to 4.2 min.", "PBEsol+U search for the lowest filling of the orbitals (22 atoms, 4 k-points, spin-polarised, light settings): 5.4 min on 4 vCPUs (Intel Xeon).", "r²SCAN+rVV10 single point with independent-particle optics, 2 runs (22 atoms, 54 k-points, spin-polarised): 11 min (1 k-point for the optics, 99 empty bands) and 78 min (178 empty bands, k·p interpolation between the k-points) on 16 vCPUs (Intel Xeon).", "Together these used 37 vCPU-hours."]}}